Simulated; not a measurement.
{"formula": "La3BeAlS7", "space_group": "P6_3", "property": "self-trapping of a carrier as a small polaron", "of": {"carrier": "electron"}, "method": {"name": "r²SCAN supercell at one k-point, searched from several distortions in PBEsol, with the carrier's self-interaction avoided by taking its energy from an orbital of the distorted, neutral cell and its forces from a run with a twentieth of it", "program": "VASP 6.6.1, with our DFT code for the permittivities", "known_error": "In 34 cases in oxides and halides, of which only three were free holes, it agreed with measurement on whether a carrier traps itself."}, "notes": ["Only a few of the crystal's bonds and sites were distorted, so a trap elsewhere isn't ruled out.", "The remaining notes are on the crystal's structure and ground state.", "The gap in r²SCAN is typically 20 to 30% too narrow, by our tests."], "structure": {"cell": {"a": 10.198, "c": 5.989}, "sites": [["La", "6c", 0.1411, 0.3916, 0], ["Be", "2b", "1/3", "2/3", 0.4126], ["Al", "2a", 0, 0, 0.2956], ["S", "2b", "1/3", "2/3", 0.7633], ["S", "6c", 0.0785, 0.2153, 0.5527], ["S", "6c", 0.1125, 0.5925, 0.2845]], "relaxed_in": "r²SCAN", "starting_structure": "a calculated one from the Materials Project"}, "values": {"trapping_energy_eV": 0.0}, "ground_state": {"method": "r²SCAN", "program": "our DFT code", "energy_above_hull_meV_per_atom": 66, "magnetic_order": "none"}, "notes_on_the_results": {"notes": ["The supercell has 48 atoms, and its images lie 10.2 Å apart. In that cell, at one mean-value k-point, away from Γ, VASP relaxed two starting distortions with PBEsol, in which none bound the electron, and then the likeliest of them with r²SCAN. In r²SCAN, at that k-point, the undistorted cell's lowest empty orbital is 55% on La, 30% on Al and 14% on S, counting only what lies within spheres about the atoms, which would miss much of it if it is s-like.", "No self-trapped electron was found. From the likeliest starting structure it spread too far to count as localised in both functionals, even when the forces that it exerts on the atoms were artificially increased. So the trapping energy is given as 0. A large polaron, wider than the cell, isn't ruled out.", "A starting distortion around a single atom was calculated for La and Al, and for no other element. Much of the conduction-band bottom lies on La, whose 4f levels r²SCAN puts too low, so the result is less certain than usual.", "The remaining notes are on the crystal's structure and ground state.", "The crystal lies 66 meV per atom above another structure of this formula, one from the Materials Project in space group P6_3 too but with its atoms arranged differently."]}, "run_times": {"this_property": ["Our DFT code, r²SCAN single point (24 atoms, 36 k-points): 31 s on 4 vCPUs (Intel Xeon).", "Our DFT code, r²SCAN DFPT Γ-point phonons, permittivity and Born charges with their ground state (24 atoms, 45 k-points, further k-points of its own for the field's response): 2.8 min on 16 vCPUs (Intel Xeon).", "pydefect, finite-size charge corrections: 2 s on 4 vCPUs (Intel Xeon)."]}}